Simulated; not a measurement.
{"formula": "Sr2Pt4As2P", "space_group": "I-4m2", "property": "electric field gradients and quadrupole couplings", "method": {"name": "r²SCAN", "program": "dft", "known_error": "In our tests on 74 crystals, 83 quadrupole couplings of various elements lay typically 10% from the measured ones, and within 25% four times in five, though small ones can be far off."}, "notes": ["The gradients are for atoms at rest. Vzz is the tensor's principal value of largest size. A coupling is the size of eQVzz/h, for the isotope's tabulated quadrupole moment Q (Stone, IAEA, INDC(NDS)-0833, 2021). A site's number counts its element's sites in the structure's order.", "Spin–orbit coupling is left out, which can move the gradients at and beside Pt. In our tests it moved some heavy elements' by next to nothing, and Bi's in Bi₂Se₃ by over half."], "caution": "Some of these results are doubtful; see the notes after them.", "values": {"sites": {"Sr": {"Vzz_1e21_V_per_m2": -2.36, "asymmetry": 0.92, "isotope": "87Sr", "quadrupole_coupling_size_MHz": 17.4, "highest_NQR_line_MHz": 2.69}, "Pt1": {"Vzz_1e21_V_per_m2": null}, "Pt2": {"Vzz_1e21_V_per_m2": null}, "As": {"Vzz_1e21_V_per_m2": 4.48, "asymmetry": 0.49, "Vzz_axis": "along c (towards a neighbouring Pt)", "isotope": "75As", "quadrupole_coupling_size_MHz": 33.7, "highest_NQR_line_MHz": 17.5}, "P": {"Vzz_1e21_V_per_m2": 1.6, "asymmetry": 0.0}}}, "structure": {"cell": {"a": 4.26, "c": 19.738}, "sites": [["Sr", "4e", 0, 0, 0.1308], ["Pt", "4e", 0, 0, 0.3001], ["Pt", "4f", 0, 0.5, 0.0004], ["As", "4e", 0, 0, 0.4251], ["P", "2c", 0, 0.5, 0.25]], "relaxed_in": "r²SCAN", "starting_structure": "a calculated one, made by putting other elements into a structure from the Materials Project or the Crystallography Open Database and relaxing it with the learned potential PET-OMat"}, "ground_state": {"method": "r²SCAN", "program": "dft", "energy_above_hull_meV_per_atom": 21, "magnetic_order": "none", "kind_of_order_is_decided_in_this_method": false}, "notes_on_the_results": {"notes": ["In 10²¹ V/m², Vzz comes out as +30.5 (asymmetry 0.85) at Pt1 and +7.37 (asymmetry 0.38) at Pt2. That isn't given as a value, since it's what is left of large parts that cancel, on which our codes have disagreed.", "By Löwdin's projections, As's p orbital along the axis of Vzz holds 1.13 electrons, and the two across it 1.23 each on average. These counts move charge from anions to cations, so they compare only between sites with like neighbours, and to about 0.03 electron. In our tests an imbalance of under 0.2 electron followed the gradient poorly.", "At Sr and P, a coarser mesh of k-points may change the gradient by up to a quarter, or by 0.04 × 10²¹ V/m² where it is small.", "Where the asymmetry is near 1, Vzz's sign and axis say little.", "The remaining notes are on the crystal's structure and ground state.", "The magnetic order is undecided, since the lowest states are too close to rank with confidence."]}, "run_times": {"this_property": ["r²SCAN single point with electric field gradients (9 atoms, 2,352 k-points): 24 s on 16 vCPUs (AMD EPYC).", "r²SCAN single point with electric field gradients (9 atoms, 1,125 k-points): 37 s on 4 vCPUs (AMD EPYC).", "r²SCAN single point (9 atoms, 512 k-points): 37 s on 4 vCPUs (AMD EPYC).", "Together these used 11 vCPU-minutes."]}}